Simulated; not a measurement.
{"formula": "Sr2Co2O5", "space_group": "C2", "property": "relaxed structure and formation energy", "method": {"name": "r²SCAN+U (U = 2.3 eV on Co)", "program": "dft", "known_error": "On oxides and halides with a U in our tests, it missed measured formation enthalpies by 0.03 eV per atom and volumes by 1% on average. Its competing phases and elements may have used any of our builds. Put on one zero, their energies agreed within 0.13 meV per atom in nine of ten, but about one magnetic run in fifty ended in another state."}, "notes": ["A learned potential took the relaxation's first steps, and DFT finished it. No distortion of lower symmetry was looked for, except any that an order of spins or orbitals brings, so the crystal may be unstable against one.", "The hull is built from a list of measured and predicted phases of these elements, in the same method. Most of those were relaxed by a learned potential and then loosely by DFT, which in a few left the potential's cell as it was.", "The energies of the metals with a U, and of O₂, F₂ and Cl₂, each have a shift that is fitted to measured formation enthalpies.", "A label such as Sr1 counts that element's sites, in the structure's order.", "The formation energy is relative to fcc Sr (ferromagnetic in r²SCAN, unlike the real metal; the moments lower that metal by about 8 meV per Sr atom), Co's fitted energy and O₂'s fitted energy.", "In our tests on oxides, the gap in r²SCAN with a U missed measured ones by 0.5 eV on average, and was about as often too wide as too narrow.", "r²SCAN+U can choose the wrong magnetic order, or give one to a crystal that really has none."], "caution": "Some of these results are doubtful; see the notes after them.", "values": {"formation_energy_eV_per_atom": -2.051, "energy_above_hull_meV_per_atom": 58, "band_gap_eV": 2.11, "gap_is_direct": false, "least_direct_gap_eV": 2.19, "density_g_per_cm3": 4.95, "volume_Å3_per_atom": 13.89, "magnetic_order": "antiferromagnetic", "kind_of_order_is_decided_in_this_method": true, "net_moment_μB_per_formula_unit": 0.0, "dimensions_of_bonding": 3, "is_polar": true, "nearest_neighbours_Å": {"Co–O": 1.76, "Sr–O": 2.46}, "neighbours": {"Sr1": "8 O at 2.46 to 3.00 Å [2 more O at 3.35 Å]", "Sr2": "10 O (6 at 2.49 to 2.79 and 4 at 3.18 to 3.22 Å)", "Co": "5 O (4 at 1.76 to 2.02 and 1 at 2.55 Å) [distorted CoO₅ trigonal bipyramid]", "O1": "2 Co at 1.86 Å (175° apart) and 4 Sr (1 at 2.74, 2 at 2.79 and 1 at 2.80 Å)", "O2": "2 Co at 1.76 and 2.55 Å and 3 Sr (1 at 2.46, 1 at 2.49 and 1 at 3.22 Å)", "O3": "2 Co at 1.83 and 2.02 Å (156° apart) and 4 Sr (2 at 2.55 to 2.63 and 2 at 3.00 to 3.18 Å)"}, "shortest_distances_of_other_pairs_Å": {"Sr–Co": 3.3, "Co–Co": 3.72, "Sr–Sr": 3.9}, "lowest_mixture_of_other_formulas": [{"formula": "Sr3Co2O6", "space_group": "R-3c", "share_of_atoms": 0.611, "formation_energy_eV_per_atom": -2.286, "structure_is_from": "the Materials Project"}, {"formula": "SrCo2O4", "space_group": "Pmmn", "share_of_atoms": 0.389, "formation_energy_eV_per_atom": -1.83, "structure_is_by_analogy": true}], "energy_above_that_mixture_meV_per_atom": 58}, "measured": ["Measured on Sr2Co2O5 (Ima2): volume 13.36 Å³/atom (diffraction)."], "structure": {"cell": {"a": 9.701, "b": 5.535, "c": 5.575, "beta": 123.34}, "sites": [["Sr", "2a", 0, 0, 0], ["Sr", "2b", 0, 0.4934, 0.5], ["Co", "4c", 0.2294, 0.5081, 0.2076], ["O", "2a", 0, 0.4942, 0], ["O", "4c", 0.1796, 0.1844, 0.4776], ["O", "4c", 0.2061, 0.7581, 0.9233]], "relaxed_in": "r²SCAN+U (U = 2.3 eV on Co)", "before_relaxation": {"source": "a calculated one from the Alexandria database", "space_group": "C2", "cell": {"a": 9.777, "b": 5.676, "c": 5.719, "beta": 123.15}, "sites": [["Sr", "2a", 0, 0, 0], ["Sr", "2b", 0, 0.4816, 0.5], ["Co", "4c", 0.2275, 0.5068, 0.1891], ["O", "2a", 0, 0.4521, 0], ["O", "4c", 0.1726, 0.1556, 0.4898], ["O", "4c", 0.1897, 0.7525, 0.9049]]}}, "notes_on_the_results": {"notes": ["Through its 8 O, Sr1 shares faces with 4 Sr and 2 Co, edges with 2 Sr and 4 Co, and corners with 6 Sr and 2 Co. Through its 10 O, Sr2 shares faces with 4 Sr and 4 Co, edges with 2 Sr and 4 Co, and corners with 10 Sr. Through its 5 O, Co shares faces with 3 Sr, edges with 4 Sr, and corners with 1 Sr and 5 Co (Co–O–Co 145 to 175°).", "Another structure of this formula, one from the Materials Project in space group Pnma, lies 57 meV per atom below the crystal. That structure has a formation energy of −2.108 eV per atom and 13.3 Å³ per atom, and is listed with 36 atoms in its primitive cell. On its own mesh of k-points, that structure's gap is 1.4 eV in r²SCAN+U (a full calculation may find another magnetic order, and a gap that differs by about 1 eV). The Materials Project or the COD lists a sample in that space group.", "Occupations of the d shells' natural orbitals, out of 1 for each spin, with U = 2.3 eV on Co: Co, majority 1.00, 0.99 × 3, 0.98 and minority 1.00, 0.36, 0.32, 0.21, 0.18.", "The electrons with a U may settle in several states, and this is the lowest that a search found in this cell.", "The band gap is indirect, from a point near k = (0.34, 0.6, −0.39) to a point near k = (0.71, 0.15, 0.2). The least direct gap lies at a point near k = (0.2, 0.63, −0.36). Here k is in the reciprocal axes of the conventional cell."]}, "run_times": {"relaxation_and_ground_state": ["The learned potential PET-OMat, first guess at the structure, which DFT may not use (9 atoms): 9 s on 4 vCPUs (Intel Xeon).", "r²SCAN+U single point, 16 runs: from 13 s (9 atoms, 4×4×4 k-mesh, light settings) to 39 s (18 atoms, 32 k-points, spin-polarised, light settings) on 4 vCPUs (Intel Xeon), summing to 7.2 min.", "r²SCAN+U single point, 2 runs (9 atoms, 300 k-points, spin-polarised): 18 to 51 s each on 16 vCPUs (Intel Xeon).", "r²SCAN+U search for the lowest filling of the orbitals, 2 runs (9 atoms, 3×3×3 k-mesh, spin-polarised, light settings): 34 to 74 s each on 4 vCPUs (Intel Xeon).", "r²SCAN+U relaxation, 2 runs (9 atoms, 4×4×4 k-mesh, spin-polarised, 6 steps): 16 to 30 s each on 16 vCPUs (Intel Xeon).", "r²SCAN+U single point with band energies, 4 runs (9 atoms, 300 k-points, spin-polarised): from 23 s (bands at 15 k-points) to 68 s (bands at 74 k-points) on 16 vCPUs (Intel Xeon), summing to 3.0 min.", "Together these used 1.9 vCPU-hours."]}}